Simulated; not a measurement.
{"formula": "NaAgRhCl6", "space_group": "P-31c", "property": "electric field gradients and quadrupole couplings", "method": {"name": "r²SCAN", "program": "dft", "known_error": "In our tests on 74 crystals, none a known magnet or with a U, 83 quadrupole couplings lay typically 10% from the measured ones, but small ones can be far off, and in four salts with nearly degenerate d orbitals Fe's Mössbauer splittings were mostly 1.6 to 3 times too large."}, "notes": ["The gradients are for atoms at rest. Vzz is the tensor's principal value of largest size. A coupling is the size of eQVzz/h, for the isotope's tabulated quadrupole moment Q (Stone, IAEA, INDC(NDS)-0833, 2021).", "The gradients are those of the magnetic state, whose order, uneven filling of the orbitals or slight distortion can give a site a gradient or an asymmetry that the structure's symmetry forbids. Where it makes a site's atoms differ, the largest is given. An NQR line leaves out the hyperfine field of that order, which would split it.", "The remaining notes are on the crystal's structure and ground state.", "Without a U, r²SCAN can turn an insulating oxide or halide with moments into a metal.", "r²SCAN can give a metal moments that are too large, or that the real one lacks, and can choose the wrong order."], "caution": "Some of these results are doubtful; see the notes after them.", "structure": {"cell": {"a": 6.494, "c": 11.134}, "sites": [["Na", "2c", "1/3", "2/3", 0.25], ["Ag", "2b", 0, 0, 0], ["Rh", "2d", "2/3", "1/3", 0.25], ["Cl", "12i", 0.0419, 0.3731, 0.6268]], "relaxed_in": "r²SCAN", "starting_structure": "a calculated one from the Alexandria database"}, "values": {"sites": {"Na": {"Vzz_1e21_V_per_m2": 0.32, "asymmetry": 0.0, "isotope": "23Na", "quadrupole_coupling_size_MHz": 0.803, "highest_NQR_line_MHz": 0.402}, "Ag": {"Vzz_1e21_V_per_m2": -0.38, "asymmetry": 0.0}, "Rh": {"Vzz_1e21_V_per_m2": -2.18, "asymmetry": 0.0}, "Cl": {"Vzz_1e21_V_per_m2": 21.0, "asymmetry": 0.36, "Vzz_axis": "towards a neighbouring Rh", "isotope": "35Cl", "quadrupole_coupling_size_MHz": 41.4, "highest_NQR_line_MHz": 21.1}}}, "ground_state": {"method": "r²SCAN", "program": "dft", "energy_above_hull_meV_per_atom": 60, "magnetic_order": "ferromagnetic"}, "notes_on_the_results": {"notes": ["By Löwdin's projections, Cl's p orbital along the axis of Vzz holds 1.59 electrons, and the two across it 1.92 each on average. These counts move charge from anions to cations, so they compare only between sites with like neighbours, and to about 0.03 electron. In our tests such counts followed large changes of a gradient, but not always those of about 10%.", "At Na, Ag and Rh, a coarser mesh of k-points may change the gradient by up to a quarter, or by 0.04 × 10²¹ V/m² where it is small.", "The remaining notes are on the crystal's structure and ground state.", "The Rh ions lie on a symmetry axis and, by a rough count from the net moment, may have their d level partly filled. Uniform strains that split it led to no clearly lower state, but no run started from a Jahn–Teller distortion that alternates from ion to ion. So r²SCAN could have missed a gap that needs such a distortion, or an order of the orbitals or charges.", "The ground state leaves out spin–orbit coupling, which is strong on Rh, and can change or remove the moments, and with them the order and any gap."]}, "run_times": {"this_property": ["r²SCAN single point with electric field gradients, 2 runs (18 atoms, spin-polarised): 44 s (320 k-points) and 1.8 min (600 k-points) on 16 vCPUs (Intel Xeon).", "r²SCAN single point (18 atoms, 294 k-points, spin-polarised): 42 s on 16 vCPUs (Intel Xeon).", "Together these used 52 vCPU-minutes."]}}